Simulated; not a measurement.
{"formula": "TlCuHfSe3", "space_group": "Cmcm", "property": "Seebeck coefficient against doping and temperature", "of": {"carriers": "holes"}, "method": {"name": "Boltzmann equation at a constant relaxation time, on HSE06's bands with spin–orbit coupling, as our own script fitted them to its levels and r²SCAN's", "program": "The DFT code and BoltzTraP2 26.3.1", "known_error": "In our tests on 16 doped crystals with gaps under 1 eV in r²SCAN, it missed 66 measured coefficients by 20 μV/K in the median, and nine in ten by under 70. Our checks add no k-points between the lines that a note describes, so a value can occasionally be off by several times what they show, above all where many bands cross near an edge, as in a supercell."}, "notes": ["Each mass is that of one parabolic band with as many holes and the same conductivity or Seebeck coefficient. Those are of the holes alone, and count the undoped crystal's own among them.", "While one sign of carrier conducts, the coefficient depends on how the relaxation time changes with energy, and not on its length. The second set of values has scattering in proportion to the density of states, which in doped crystals missed measurements by more, nearly always falling short, and sometimes had the wrong sign.", "The highest power factor is sought among the dopings of 10¹⁷ to 10²¹ per cm³ that give the coefficient the carriers' own sign, and leave the Fermi level within 0.5 eV of the gap.", "Doping only moves the Fermi level in the static crystal's bands, which is crude at 10²¹ per cm³. Phonon drag and polarons are left out, and whether the crystal can be so doped or so heated isn't calculated.", "The remaining notes are on the crystal's structure and ground state.", "r²SCAN puts Cu's and Ag's filled d levels too high, so such a compound's gap is typically 0.6 to 1.1 eV too narrow, and can close."], "caution": "Some of these results are doubtful; see the notes after them.", "structure": {"cell": {"a": 3.848, "b": 14.698, "c": 10.142}, "sites": [["Tl", "4c", 0, 0.2516, 0.25], ["Cu", "4c", 0, 0.5375, 0.25], ["Hf", "4a", 0, 0, 0], ["Se", "4c", 0, 0.9355, 0.25], ["Se", "8f", 0, 0.3758, 0.549]], "relaxed_in": "r²SCAN", "starting_structure": "a calculated one from the Materials Project"}, "values": {"net_doping_per_cm3": [1e+18, 1e+19, 1e+20, 1e+21], "seebeck_coefficient_microvolt_per_K": {"300 K": [488, 292, 113, 31], "600 K": [564, 366, 174, 56], "900 K": [595, 414, 221, 83]}, "seebeck_coefficient_with_scattering_by_density_of_states_microvolt_per_K": {"300 K": [440, 248, 94, -1], "600 K": [530, 333, 146, 0], "900 K": [567, 374, 179, 13]}, "seebeck_coefficient_by_axis_microvolt_per_K": {"a": {"300 K": [487, 292, 112, 21], "600 K": [561, 363, 170, 43], "900 K": [582, 406, 212, 69]}, "b": {"300 K": [null, null, null, 137], "600 K": [null, null, null, 174], "900 K": [null, null, null, 197]}, "c": {"300 K": [490, 295, 117, 38], "600 K": [572, 374, 183, 66], "900 K": [621, 427, 234, 94]}}, "conductivity_over_relaxation_time_1e18_per_ohm_m_s": {"300 K": [0.06, 0.59, 5.3, 33], "600 K": [0.052, 0.51, 4.8, 32], "900 K": [0.047, 0.46, 4.3, 31]}, "conductivity_over_relaxation_time_by_axis_1e18_per_ohm_m_s": {"a": {"300 K": [0.13, 1.2, 11, 58], "600 K": [0.11, 1.1, 10, 57], "900 K": [0.096, 0.93, 8.8, 55]}, "b": {"300 K": [null, null, null, 2.8], "600 K": [null, null, null, 3.3], "900 K": [null, null, null, 3.6]}, "c": {"300 K": [0.051, 0.5, 4.6, 38], "600 K": [0.046, 0.45, 4.3, 37], "900 K": [0.043, 0.42, 4.1, 35]}}, "undoped_seebeck_coefficient_microvolt_per_K": {"600 K": null, "900 K": 1}, "undoped_seebeck_coefficient_with_scattering_by_density_of_states_microvolt_per_K": {"600 K": 668, "900 K": 465}, "undoped_seebeck_coefficient_by_axis_microvolt_per_K": {"a": {"600 K": -113, "900 K": -121}, "b": {"600 K": -1028, "900 K": -698}, "c": {"600 K": 844, "900 K": 628}}, "undoped_conductivity_over_relaxation_time_1e18_per_ohm_m_s": {"600 K": 0.00011, "900 K": 0.0091}, "undoped_conductivity_over_relaxation_time_by_axis_1e18_per_ohm_m_s": {"a": {"600 K": 0.00025, "900 K": 0.021}, "b": {"600 K": 7.8e-06, "900 K": 0.0008}, "c": {"600 K": 5.9e-05, "900 K": 0.0051}}, "undoped_carriers_of_each_sign_per_cm3": {"600 K": 1100000000000000.0, "900 K": 1.1e+17}, "fermi_level_below_the_valence_band_top_eV": {"300 K": [-0.08, -0.02, 0.07, 0.36], "600 K": [-0.22, -0.1, 0.04, 0.34], "900 K": [-0.38, -0.2, 0.0, 0.32]}, "conductivity_mass_in_electron_masses": {"300 K": [0.47, 0.48, 0.53, 0.85], "600 K": [0.55, 0.55, 0.58, 0.87], "900 K": [0.62, 0.62, 0.65, 0.91]}, "seebeck_mass_in_electron_masses": {"300 K": [0.96, 0.96, 0.9, 1.0], "600 K": [0.86, 0.86, 0.82, 0.95], "900 K": [0.84, 0.83, 0.82, 0.97]}, "highest_power_factor_over_relaxation_time_1e10_W_per_m_K2_s": {"300 K": 7.5, "600 K": 15, "900 K": 23}, "doping_at_that_power_factor_per_cm3": {"300 K": 5e+19, "600 K": 1e+20, "900 K": 2e+20}, "seebeck_coefficient_at_that_power_factor_microvolt_per_K": {"300 K": 160, "600 K": 168, "900 K": 159}, "gap_of_these_bands_eV": 1.19}, "ground_state": {"method": "r²SCAN", "program": "dft", "energy_above_hull_meV_per_atom": 0, "magnetic_order": "none"}, "notes_on_the_results": {"notes": ["The bands are r²SCAN's, corrected by a fit to HSE06's own levels at 39 k-points. Near the edges the fit misses a point that is left out of it by about 5 meV, on average.", "The bands have a gap of 1.19 eV, against a gap of 0.68 eV in r²SCAN with spin–orbit coupling.", "Within 0.3 eV of their top, the valence bands have maxima at the zone-boundary point k = (0, 1, 0) (one valley) and at the zone-boundary point k = (0, 1, 0) (one valley, 0.28 eV lower). Here k is in the reciprocal axes of the conventional cell. Valleys with a barrier of under 15 meV between them count as one. Where two bands cross, the interpolation can make the crossing look like a valley.", "The sums count the calculated bands' states within 1.2 eV of the band edges, with BoltzTraP2's limit on the Fermi function's argument (fd._FD_XMAX) set to 60. For the second set, our script finds the mean squared velocity at each energy in bins of 0.005 meV, on up to eight randomly shifted k-meshes.", "BoltzTraP2 interpolated the bands from 609 k-points that symmetry leaves distinct, and misses further points near the edges by about 1 meV. The crystal's lattice planes lie up to 10.1 Å apart, so each k-point near a band edge was put on a line of 12 across the zone, at right angles to those planes. As a check, the sums were repeated with lines of half as many, and with a Fourier series that is smoother from one line to the next, each time with other random shifts. That changes the given tables of Seebeck coefficients and conductivities by 5% or less, with a coefficient's size taken as at least 86 μV/K and at most 500. Any that it changes by over 5%, or doesn't give, is null, as is an axis's coefficient wherever its conductivity is. So is any mass or power factor that rests on one, or itself changes by over 10%, or whose best doping isn't settled. The values along an axis are null wherever it conducts under 2% as well as the best, since the fit's errors of a few meV can exceed the bands' own dispersion along it.", "The undoped crystal's own electrons and holes change the coefficient by 10 μV/K or more up to 10¹⁸ per cm³ at 900 K, and the second set's often at heavier doping and lower temperature too. Those values hang on the gap, and on giving electrons and holes the same relaxation time.", "The undoped values hang on the gap, and the coefficient above all on the assumption that electrons and holes have the same relaxation time. At 600 K they hold only for a perfect crystal, since a real one's defects can outnumber so few carriers. At 300 K so few carriers cross the gap that they aren't given.", "The values without an axis are for grains of all orientations side by side. It can conduct under 5% as well along b as it does at best, so the coefficient there is of little use, and a few carriers of the other sign can set it."]}, "run_times": {"this_property": ["r²SCAN+SOC single point with band energies, 9 runs (12 atoms, 81 k-points): from 17 s (bands at 4 k-points) to 46 s (bands at 70 k-points) on 16 vCPUs, summing to 4.5 min.", "Gaussian-process model of a hybrid's correction to the bands, 3 runs: 1 to 2 s each on 4 vCPUs (Intel Xeon), summing to 5 s.", "HSE06+SOC single point with band energies, 5 runs (12 atoms, 20 k-points, bands at 6 k-points, light settings): 45 to 62 s each on 32 vCPUs (AMD EPYC), summing to 4.5 min.", "r²SCAN+SOC single point with band energies, 5 runs (12 atoms, 81 k-points): from 47 s (bands at 64 k-points) to 77 s (bands at 65 k-points) on 16 vCPUs (Intel Xeon), summing to 5.6 min.", "BoltzTraP2, band interpolation and Boltzmann transport, 3 runs (12 atoms, 10 bands): from 14 s to 22 s (both of those: 609 irreducible k-points) on 4 vCPUs (AMD EPYC), summing to 53 s.", "BoltzTraP2, band interpolation and search for valleys (12 atoms, 10 bands, 294 irreducible k-points): 8 s on 4 vCPUs (AMD EPYC).", "Together these used 5.2 vCPU-hours."]}}